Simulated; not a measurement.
{"formula": "ErCu4Al8", "space_group": "I4/mmm", "property": "surface energy and work function", "of": {"face": "(1 1 0)", "terminations": ["2 Al, with 2 Al at 0.80 Å and 2 Cu at 1.74 Å beneath it as cut", "ErCu2, with 2 Al at 1.35 Å beneath it as cut"]}, "method": {"name": "r²SCAN on a slab", "program": "our DFT code", "known_error": "In our r²SCAN tests, work functions were 0.2 eV too low on average and up to 0.7 (37 faces of 16 crystals), and five elements' mean surface energies within 21% of measurement; compounds' are untested."}, "notes": ["The surface stress is rough: in our test on one face of a metal, it went from 0.8 to 1.9 N/m with the mesh and the thickness.", "The cut breaks 25.5 Cu–Al (2.54 to 2.66 Å), 19.2 Er–Al (3.04 to 3.18 Å), 6.4 Al–Al (2.70 Å) and 6.4 Er–Cu (3.34 Å) bonds per nm², for the two new faces together.", "The slab's two sides differ, so its energy and stress are their means, and any pair of numbers is in the order of the terminations.", "The slab is bare and stoichiometric. A learned potential (PET-OMat) chose its cut and starting positions, from which r²SCAN relaxed it, with its middle held. A reconstruction may have been missed, and no other thickness was tried.", "The remaining notes are on the crystal's structure and ground state.", "Er is calculated as trivalent, with its 4f electrons held in the core, so their moment and levels are left out. Its PAW file is pslibrary's, regenerated with an added f projector that was set by agreement with VASP."], "structure": {"cell": {"a": 8.725, "c": 5.078}, "sites": [["Er", "2a", 0, 0, 0], ["Cu", "8f", 0.25, 0.25, 0.25], ["Al", "8i", 0.348, 0, 0], ["Al", "8j", 0.2815, 0.5, 0]], "relaxed_in": "r²SCAN", "starting_structure": "a calculated one from the Materials Project", "slab": {"atoms": 26, "thickness_A": 12.3, "surface_cell": {"a": 5.08, "b": 6.67, "gamma": 67.6}}}, "values": {"mean_surface_energy_J_per_m2": 1.5, "work_function_eV": [4.43, 3.49], "mean_tensile_surface_stress_averaged_over_directions_N_per_m": 1.6, "outer_atoms_move_out_from_slab_middle_A": [{"Al": 0.03}, {"Cu": -0.17, "Er": -0.13}]}, "ground_state": {"method": "r²SCAN", "program": "our DFT code", "energy_above_hull_meV_per_atom": 0, "magnetic_order_without_4f_moments": "none"}, "notes_on_the_results": {"notes": ["Another cut of this face gives 1.43 J/m², as the mean of its two sides.", "Another cut of this face gives 1.51 J/m²."]}, "run_times": {"this_property": ["The learned potential PET-OMat, first guess at the structure, which DFT may not use (13 atoms): 12 s on 4 vCPUs (AMD EPYC).", "The learned potential PET-OMat, screening and relaxations of candidate slabs, 3 runs (at most 112 atoms): from 38 s (1 face) to 2.7 min (12 faces) on 16 vCPUs, summing to 4.6 min.", "Our DFT code, r²SCAN relaxation in a fixed cell, 7 runs (cell with vacuum): from 36 s (26 atoms, 64 k-points, 4 steps) to 3.0 min (78 atoms, 18 k-points, 5 steps) on 16 vCPUs (AMD EPYC), summing to 11 min.", "Our DFT code, r²SCAN single point, 14 runs: from 11 s (13 atoms, 11×11×11 k-mesh) to 5.6 min (78 atoms, 45 k-points, cell with vacuum) on 16 vCPUs (AMD EPYC), summing to 20 min.", "Together these used 9.5 vCPU-hours.", "These runs were for 7 cuts of its faces together."]}}